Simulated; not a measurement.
{"formula": "Ba2AgAu2", "space_group": "C2/m", "property": "plasma frequency and Fermi velocity", "method": {"name": "r²SCAN", "program": "The DFT code and BoltzTraP2 26.3.1", "known_error": "In our tests on 28 metals, its plasma frequencies missed the measured ones by 13% in the median and were mostly too high, most of all in the magnets Fe and FeSn, at 1.7 and 2.6 times the measured."}, "notes": ["BoltzTraP2 interpolated the bands from 614 irreducible k-points. The sums over the Fermi surface are at 300 K, without spin–orbit coupling. The plasma frequency is Drude's, unscreened. All electrons are taken to have one mean free path λ, which isn't calculated. Correlations that make electrons heavier are left out."], "structure": {"cell": {"a": 11.983, "b": 4.739, "c": 12.407, "beta": 118.12}, "sites": [["Ba", "4i", 0.0866, 0, 0.3944], ["Ba", "4i", 0.3113, 0, 0.8589], ["Ag", "4i", 0.4123, 0, 0.1799], ["Au", "4i", 0.0516, 0, 0.918], ["Au", "4i", 0.3712, 0, 0.388]], "relaxed_in": "r²SCAN", "starting_structure": "a calculated one from the Alexandria database"}, "values": {"plasma_frequency_eV": 2.81, "rms_fermi_velocity_1e5_m_per_s": 4.12, "resistivity_times_mean_free_path_1e-16_ohm_m2": 30.2, "lowest_plasma_frequency_eV": 2.39, "highest_plasma_frequency_eV": 3.23, "resistivity_times_mean_free_path_along_best_axis_1e-16_ohm_m2": 25.4, "resistivity_times_mean_free_path_along_worst_axis_1e-16_ohm_m2": 40.3}, "ground_state": {"method": "r²SCAN", "program": "dft", "energy_above_hull_meV_per_atom": 14, "magnetic_order": "none"}, "notes_on_the_results": {"notes": ["The plasma frequency is 3.23 eV at 12° from c, 2.75 along b and 2.39 at 12° from the normal to the bc plane, with a root mean square of 2.81. On their own k-mesh, these sums have 0.55 states per eV and atom at the Fermi level.", "The resistivity times λ is 25.4 × 10⁻¹⁶ Ω m² at 11° from c, 28.6 along b and 40.3 at 11° from the normal to the bc plane, with a harmonic mean of 30.2."]}, "run_times": {"this_property": ["r²SCAN single point with band energies, 5 runs (10 atoms, 196 k-points): from 15 s (bands at 82 k-points) to 44 s (bands at 614 k-points) on 16 vCPUs (AMD EPYC), summing to 2.5 min.", "BoltzTraP2, band interpolation and Boltzmann transport, 3 runs (10 atoms, 6 bands): from 2 s (82 irreducible k-points) to 4 s (614 irreducible k-points) on 4 vCPUs (AMD EPYC), summing to 9 s.", "Together these used 40 vCPU-minutes."]}}